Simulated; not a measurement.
{"formula": "K2NaAgF6", "space_group": "Fm-3m", "property": "effective masses", "method": {"name": "r²SCAN without spin–orbit coupling or phonons, as the bare bands' conductivity masses, averaged over each edge's carriers at 300 K", "program": "The DFT code and BoltzTraP2 26.3.1"}, "notes": ["The distance to the next band is the least at one k-point, among the states within 0.1 eV of the edge.", "The masses are averaged over magnetic domains.", "The moments are held in their order, which a real crystal may have lost at 300 K. Another order, even of nearly the same energy, can halve or double a heavy mass.", "The remaining notes are on the crystal's structure and ground state.", "r²SCAN can choose the wrong magnetic order, or give one to a crystal that really has none."], "caution": "Some of these results are doubtful; see the notes after them.", "structure": {"cell": {"a": 8.495}, "sites": [["K", "8c", 0.25, 0.25, 0.25], ["Na", "4a", 0, 0, 0], ["Ag", "4b", 0.5, 0.5, 0.5], ["F", "24e", 0.2575, 0, 0]], "relaxed_in": "r²SCAN", "starting_structure": "a calculated one from the Open Quantum Materials Database"}, "values": {"electron_mass_mₑ": 3.1, "electron_density_of_states_mass_mₑ": 3.7, "effective_density_of_conduction_states_at_300_K_per_cm3": 1.8e+20, "distance_to_the_next_conduction_band_of_its_spin_eV": 0.12, "hole_mass_mₑ": 11, "hole_density_of_states_mass_mₑ": 11, "effective_density_of_valence_states_at_300_K_per_cm3": 9.6e+20, "distance_to_the_next_valence_band_of_its_spin_eV": 0.0}, "ground_state": {"method": "r²SCAN", "program": "dft", "energy_above_hull_meV_per_atom": 0, "magnetic_order": "antiferromagnetic"}, "notes_on_the_results": {"notes": ["The gap of these bands, 1.30 eV, is well under HSE06's, 2.86, so their edges may be other states than the real ones, or have other shapes.", "The magnetic cell is twice as large as the crystal's primitive cell. That folds the bands, so the next band can be the same one, brought from another wavevector.", "The remaining notes are on the crystal's structure and ground state.", "Without a U, the gap in r²SCAN of a compound with moments on an open d shell can be several times too narrow."], "on_the_method": {"known_error": "We have no test on magnets or on bands as narrow as its electrons' and holes', whose masses depend strongly on the functional, and whose real carriers often hop as small polarons."}}, "run_times": {"this_property": ["r²SCAN single point with band energies, 4 runs (20 atoms, 108 k-points, spin-polarised): from 19 s (bands at 30 k-points) to 40 s (bands at 320 k-points) on 16 vCPUs (AMD EPYC), summing to 1.9 min.", "r²SCAN single point with band energies (20 atoms, 108 k-points, bands at 1 k-point, spin-polarised): 11 s on 4 vCPUs (AMD EPYC).", "BoltzTraP2, band interpolation and Boltzmann transport (20 atoms, 8 bands, 209 irreducible k-points): 4 s on 4 vCPUs (AMD EPYC).", "Together these used 31 vCPU-minutes."]}}